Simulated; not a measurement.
{"formula": "Ca2ZnAsP", "space_group": "Cmc2_1", "property": "Bader charges", "method": {"name": "r²SCAN, with Bader's analysis of the density", "program": "our DFT code", "known_error": "In our tests on over 100 crystals, our DFT code's and VASP's mean charges of an element differed by 0.01 e in the median, and by about 0.3 e at most, in perchlorates, where our DFT code's match a calculation with all the electrons."}, "notes": ["Sites are numbered by element in the order of the structure's list, and are given only where an element's atoms differ by 0.05 e or more.", "A Bader charge is not an oxidation state: in a salt it's usually smaller, and in an alloy it also counts how the atoms share the space.", "Our own script averages the atoms' charges, and gives any maximum of the density on a bond between two like atoms of a non-metal or metalloid to those atoms.", "The remaining notes are on the crystal's structure and ground state.", "The gap in r²SCAN is typically 20 to 30% too narrow, by our tests."], "structure": {"cell": {"a": 4.108, "b": 15.558, "c": 7.16}, "sites": [["Ca", "4a", 0, 0.0335, 0], ["Ca", "4a", 0, 0.2079, 0.3452], ["Zn", "4a", 0, 0.4044, 0.1561], ["As", "4a", 0, 0.4347, 0.7932], ["P", "4a", 0, 0.169, 0.7381]], "relaxed_in": "r²SCAN", "starting_structure": "a calculated one from the Open Quantum Materials Database"}, "values": {"mean_charges_e": {"Ca": 1.43, "Zn": 0.4, "As": -1.64, "P": -1.62}, "charges_of_unlike_sites_e": {"Ca1": 1.4, "Ca2": 1.45}, "mean_basin_volumes_Å3": {"Ca": 14.4, "Zn": 15.7, "As": 34.6, "P": 35.3}}, "ground_state": {"method": "r²SCAN", "program": "our DFT code", "energy_above_hull_meV_per_atom": 0, "magnetic_order": "none"}, "run_times": {"this_property": ["Our DFT code, r²SCAN single point with Bader charges (10 atoms, 162 k-points): 26 s on 4 vCPUs (AMD EPYC)."]}}